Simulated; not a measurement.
{"formula": "Ca3CoGa3Ge2", "space_group": "P-62m", "property": "relaxed structure and formation energy", "method": {"name": "r²SCAN", "program": "dft", "known_error": "On magnetic metals in our tests, it missed measured formation enthalpies by 0.08 eV per atom and volumes by 2% on average. Its competing phases and elements may have used any of our builds. Put on one zero, their energies agreed within 0.13 meV per atom in nine of ten, but about one magnetic run in fifty ended in another state."}, "notes": ["A learned potential took the relaxation's first steps, and DFT finished it. No distortion of lower symmetry was looked for, except any that an order of spins or orbitals brings, so the crystal may be unstable against one.", "The hull is built from a list of measured and predicted phases of these elements, in the same method. Most of those were relaxed by a learned potential and then loosely by DFT, which in a few left the potential's cell as it was.", "In our tests the cohesive energies of 22 transition metals missed by 0.4 eV per atom on average, and a compound carries its elements' errors in proportion.", "The states at the Fermi level are averaged over about 0.1 eV.", "Our list of phases has no other structure of this formula, so none was compared.", "r²SCAN puts the magnetic metals Cr, Fe and Co too low in energy beside many of their compounds, so one that has been made can seem unstable, most of all where that element is among its competing phases. In our tests, the formation energies of CoSb, Co₂P, Zr₂Co, HfCo₂, FeGe, FeSi and Cr₃Si lay about 0.1 to 0.2 eV per atom above measured ones, but those of Pt's alloys with Cr or Fe (CrPt₃, FePt, FePt₃ and Fe₃Pt) lay about as far below.", "r²SCAN can give a metal moments that are too large, or that the real one lacks, and can choose the wrong order."], "caution": "Some of these results are doubtful; see the notes after them.", "values": {"formation_energy_eV_per_atom": -0.475, "energy_above_hull_meV_per_atom": 117, "cohesive_energy_eV_per_atom": 3.5, "band_gap_eV": 0.0, "states_at_fermi_level_per_eV_per_atom": 0.33, "unenhanced_sommerfeld_coefficient_mJ_per_K2_per_mol_of_atoms": 0.78, "density_g_per_cm3": 4.95, "volume_Å3_per_atom": 19.89, "magnetic_order": "antiferromagnetic", "kind_of_order_is_decided_in_this_method": true, "net_moment_μB_per_formula_unit": 0.0, "dimensions_of_bonding": 3, "is_polar": false, "nearest_neighbours_Å": {"Co–Ga": 2.67, "Ga–Ge": 2.75, "Ca–Co": 2.91}, "neighbours": {"Ca": "1 Co at 2.91 Å, 4 Ge at 2.99 Å, 6 Ga (2 at 3.25 and 4 at 3.31 Å) and 4 Ca at 3.61 Å", "Co": "6 Ga at 2.67 Å and 3 Ca at 2.91 Å", "Ga": "2 Co at 2.67 Å, 2 Ge at 2.75 Å, 2 Ga at 2.76 Å and 6 Ca (2 at 3.25 and 4 at 3.31 Å)", "Ge": "3 Ga at 2.75 Å and 6 Ca at 2.99 Å"}, "lowest_mixture_of_other_formulas": [{"formula": "Ca3Ga2Ge2", "space_group": "Immm", "share_of_atoms": 0.778, "formation_energy_eV_per_atom": -0.706, "structure_is_by_analogy": true}, {"formula": "CoGa", "space_group": "Pm-3m", "share_of_atoms": 0.222, "formation_energy_eV_per_atom": -0.189, "structure_is_from": "the Materials Project"}], "energy_above_that_mixture_meV_per_atom": 117}, "structure": {"cell": {"a": 6.947, "c": 4.284}, "sites": [["Ca", "3f", 0.419, 0, 0], ["Co", "1a", 0, 0, 0], ["Ga", "3g", 0.7703, 0, 0.5], ["Ge", "2d", "1/3", "2/3", 0.5]], "relaxed_in": "r²SCAN", "before_relaxation": {"source": "a calculated one from the Alexandria database", "space_group": "P-62m", "cell": {"a": 6.965, "c": 4.3}, "sites": [["Ca", "3f", 0.4112, 0, 0], ["Co", "1a", 0, 0, 0], ["Ga", "3g", 0.7727, 0, 0.5], ["Ge", "2d", "1/3", "2/3", 0.5]]}}, "notes_on_the_results": {"notes": ["The formation energy is relative to fcc Ca, ferromagnetic fcc Co (lower in r²SCAN than its usual form), α-Ga and diamond Ge.", "In its magnetic order, a distortion strains the crystal by up to 0.6% and shifts atoms by up to 0.04 Å, which is averaged out in the structure that is given."]}, "run_times": {"relaxation_and_ground_state": ["The learned potential PET-OMat, first guess at the structure, which DFT may not use (9 atoms): 9 s on 4 vCPUs (AMD EPYC).", "r²SCAN single point, 6 runs (spin-polarised): from 33 s (9 atoms, 96 k-points) to 2.2 min (9 atoms, 588 k-points) on 4 vCPUs (Intel Xeon), summing to 7.8 min.", "r²SCAN relaxation, 2 runs (9 atoms, spin-polarised): 1.7 min (243 k-points, 6 steps) and 2.0 min (588 k-points, 4 steps) on 16 vCPUs (Intel Xeon).", "r²SCAN single point (9 atoms, 200 k-points, light settings): 15 s on 4 vCPUs (Intel Xeon).", "r²SCAN single point, 7 runs (spin-polarised): from 17 s (18 atoms, 144 k-points, light settings) to 3.9 min (36 atoms, 192 k-points) on 16 vCPUs, summing to 9.9 min.", "r²SCAN relaxation, 4 runs (spin-polarised): from 39 s (18 atoms, 128 k-points, 6 steps) to 8.9 min (36 atoms, 192 k-points, 4 steps) on 16 vCPUs, summing to 17 min.", "r²SCAN single point with band energies (18 atoms, 384 k-points, bands at 123 k-points, spin-polarised): 3.9 min on 16 vCPUs (Intel Xeon).", "Together these used 9.8 vCPU-hours."]}}